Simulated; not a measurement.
{"formula": "SiCl2", "space_group": "C2/c", "property": "spin–orbit splittings at the band edges", "method": {"name": "r²SCAN with spin–orbit coupling", "program": "dft", "known_error": "In our tests on 11 semiconductors with no atom heavier than tellurium, r²SCAN's split-off energies were typically 5% under the measured ones (in Carrier and Wei, arXiv:cond-mat/0403409), while its gaps are usually too narrow, and its spin splittings have had only one test against measurement (Sakano et al., arXiv:1205.3005)."}, "notes": ["The bands, and so the gap, were made self-consistent with spin–orbit coupling, with no atom moved.", "The crystal has an inversion, which with time reversal keeps every level twofold, so no band's spins are split.", "Coordinates of k are in the reciprocal axes of the conventional cell.", "The remaining notes are on the crystal's structure and ground state.", "A real form can lie above another if it is made at high pressure or temperature. DFT can also misrank two forms, as r²SCAN puts rutile above anatase, and hcp Co above bcc.", "In a crystal of molecules, the gap in r²SCAN+rVV10 was typically 35 to 45% narrower than by G₀W₀ in our tests."], "structure": {"cell": {"a": 17.456, "b": 9.643, "c": 13.219, "beta": 110.49}, "sites": [["Si", "8f", 0.1177, 0.199, 0.4875], ["Si", "8f", 0.1459, 0.4046, 0.411], ["Si", "8f", 0.2173, 0.0285, 0.5023], ["Cl", "8f", 0.008, 0.1158, 0.3943], ["Cl", "8f", 0.0718, 0.439, 0.9271], ["Cl", "8f", 0.1173, 0.2509, 0.6376], ["Cl", "8f", 0.1294, 0.3745, 0.2514], ["Cl", "8f", 0.1957, 0.1415, 0.081], ["Cl", "8f", 0.2029, 0.0162, 0.845]], "relaxed_in": "r²SCAN+rVV10", "starting_structure": "a measured one from the Crystallography Open Database"}, "values": {"r²SCAN_gap_without_the_coupling_eV": 2.9, "r²SCAN_gap_with_the_coupling_eV": 2.9, "valence_top_at": "near k = (0.33, 0.25, −0.5)", "conduction_bottom_at": "Γ", "valence_spin_splitting_meV": 0, "valence_spin_splitting_coefficient_α_eV_Å": 0, "conduction_spin_splitting_meV": 0, "conduction_spin_splitting_coefficient_α_eV_Å": 0}, "ground_state": {"method": "r²SCAN+rVV10", "program": "dft", "energy_above_hull_meV_per_atom": 92, "magnetic_order": "none"}, "notes_on_the_results": {"notes": ["Without the coupling, neither edge is a threefold level that lies clear of the other bands, so no split-off energy is given.", "The remaining notes are on the crystal's structure and ground state.", "Another structure of this formula, one from the Materials Project in space group Pnma, whose strongest bonds, judged by their lengths, form chains, lies 17 meV per atom below the crystal."]}, "run_times": {"this_property": ["r²SCAN single point, 2 runs (36 atoms): 10 s (15 k-points) and 25 s (48 k-points) on 16 vCPUs (Intel Xeon).", "r²SCAN single point with band energies, 2 runs (36 atoms, 15 k-points): 44 s (bands at 28 k-points) and 78 s (bands at 51 k-points) on 16 vCPUs (Intel Xeon).", "r²SCAN+SOC single point with band energies (36 atoms, 15 k-points, with a search for the band edges over many further k-points): 56 s on 16 vCPUs (Intel Xeon).", "Together these used 57 vCPU-minutes."]}}